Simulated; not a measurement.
{"formula": "Sc2Fe2Ga2C", "space_group": "C2/m", "property": "magnetic moments under pressure", "method": {"name": "r²SCAN, from cells of slightly less and more volume with the shape and atoms relaxed, at 0 K", "program": "dft", "known_error": "In our tests of r²SCAN on three strongly magnetic metals, the net moment's fall with pressure was within 12% of the measured one in two of them, but three times too small in YFe₂, and in 29 crystals whose d ln m/d ln V was 1 or more, another meta-GGA found no magnetic order in half, and typically differed by a factor of two in the rest."}, "notes": ["The remaining notes are on the crystal's structure and ground state.", "r²SCAN puts the magnetic metals Cr, Fe and Co too low in energy beside many of their compounds, so one that has been made can seem unstable, most of all where that element is among its competing phases.", "r²SCAN can give a metal moments that are too large, or that the real one lacks, and can choose the wrong order."], "structure": {"cell": {"a": 10.618, "b": 3.371, "c": 7.031, "beta": 123.85}, "sites": [["Sc", "4i", 0.4383, 0, 0.7357], ["Fe", "4i", 0.1952, 0, 0.065], ["Ga", "4i", 0.139, 0, 0.6553], ["C", "2a", 0, 0, 0]], "relaxed_in": "r²SCAN", "starting_structure": "a calculated one from the Alexandria database"}, "values": {"log_moment_slope_with_log_volume": 1.21, "hydrostatic_bulk_modulus_GPa": 108}, "ground_state": {"method": "r²SCAN", "program": "dft", "energy_above_hull_meV_per_atom": 8, "magnetic_order": "antiferromagnetic"}, "notes_on_the_results": {"notes": ["With 2% less and more volume (steps of 0.02 in ln V), and the shape and atoms relaxed, in the same magnetic order, the pressure changes by +2.26 and −2.07 GPa, which is a bulk modulus of 108 GPa. Each 1% of volume changes a by 0.33%, b by 0.27% and c by 0.41%, and the angles too.", "The integral of the spin density's size, which is 0.81 μB per atom, changes by −2.48% when squeezed and by +2.35% when stretched, so d ln m/d ln V is 1.21."]}, "run_times": {"this_property": ["r²SCAN relaxation in a fixed cell, 7 runs (14 atoms, 400 k-points, spin-polarised): from 31 s (2 steps) to 1.9 min (5 steps) on 16 vCPUs, summing to 8.1 min."]}}